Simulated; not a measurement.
{"formula": "ScHBrCl", "space_group": "P6_3mc", "property": "phonon spectrum", "method": {"name": "harmonic phonons by finite displacements in r²SCAN+rVV10", "program": "The DFT code for the forces and phonopy 4.13 for the interpolation, with our own scripts for the force constants and sums", "known_error": "In our tests of r²SCAN on insulators without moments, the highest optical frequency at Γ, without any longitudinal shift, was typically 1.3% from the measured one (91 crystals) and the entropy at 298 K 1.2% (62), with nine in ten within about 6 and 4%, but one soft polar mode was 30% too low."}, "notes": ["The force constants are from frozen waves at 8 distinct wavevectors, on a superlattice that is at least 14 Å across.", "The LO–TO splitting is from Born charges and ε∞ found by perturbation theory with r²SCAN.", "The optical frequencies at Γ are without the shift of the longitudinal modes.", "The sums over the modes are given whether or not the crystal survives to each temperature, and leave out anharmonicity and thermal expansion.", "An instability between the calculated wavevectors could be missed, as could a weak one to a uniform strain.", "The Debye temperature is that of a Debye spectrum with the same mean frequency, and can lie far from the usual one, which rests on the sound waves.", "The dispersion's lines are in the reciprocal axes of the conventional cell, and run from Γ up to the wave that doubles the primitive cell. A point with * is interpolated, which is least sure for the lowest branches, and can make a real mode imaginary. At ζ = 0 the longitudinal modes have their shift for that direction.", "The remaining notes are on the crystal's structure and ground state.", "The gap of a halide in r²SCAN+rVV10 is typically 25 to 35% too narrow, by our tests."], "values": {"has_imaginary_modes": false, "highest_frequency_cm-1": 1275, "optical_frequencies_at_gamma_cm-1": [22, 22, 50, 129, 129, 132, 132, 207, 214, 220, 220, 220, 220, 331, 355, 954, 957, 1159, 1159, 1160, 1160], "highest_longitudinal_frequency_at_gamma_cm-1": 1271, "frequencies_at_zone_boundary_cm-1": {"A": [16, 16, 16, 16, 35, 35, 131, 131, 131, 131, 211, 211, 220, 220, 220, 220, 355, 355, 957, 957, 1160, 1160, 1160, 1160], "M": [117, 118, 128, 132, 144, 147, 169, 171, 184, 187, 207, 208, 212, 212, 243, 246, 324, 326, 948, 949, 1159, 1159, 1272, 1275], "L": [118, 118, 130, 130, 146, 146, 170, 170, 185, 185, 208, 208, 212, 212, 245, 245, 325, 325, 949, 949, 1159, 1159, 1274, 1274]}, "dispersion_cm-1": {"(ζ, 0, 0)": {"ζ = 0": [0, 0, 0, 22, 22, 50, 129, 129, 132, 133, 207, 214, 220, 220, 220, 281, 331, 355, 954, 957, 1159, 1160, 1160, 1271], "ζ = 1/8*": [27, 47, 51, 52, 77, 79, 134, 136, 147, 148, 200, 207, 218, 219, 254, 286, 319, 334, 952, 954, 1160, 1160, 1213, 1272], "ζ = 1/4": [66, 71, 86, 89, 131, 131, 145, 148, 173, 177, 192, 196, 216, 216, 282, 285, 301, 306, 950, 951, 1159, 1160, 1256, 1273], "ζ = 3/8*": [103, 109, 110, 112, 150, 150, 161, 162, 180, 184, 206, 207, 211, 212, 255, 259, 314, 320, 949, 949, 1159, 1159, 1270, 1273], "ζ = 1/2": [117, 118, 128, 132, 144, 147, 169, 171, 184, 187, 207, 208, 212, 212, 243, 246, 324, 326, 948, 949, 1159, 1159, 1272, 1275]}, "(ζ, ζ, 0)": {"ζ = 0": [0, 0, 0, 22, 22, 50, 129, 129, 132, 133, 207, 214, 220, 220, 220, 281, 331, 355, 954, 957, 1159, 1160, 1160, 1271], "ζ = 1/6*": [78, 79, 101, 103, 138, 139, 152, 154, 180, 183, 192, 194, 221, 222, 273, 279, 296, 304, 950, 950, 1163, 1164, 1258, 1268], "ζ = 1/4": [117, 119, 130, 131, 149, 149, 172, 172, 184, 187, 206, 208, 233, 234, 247, 248, 299, 301, 949, 949, 1171, 1171, 1260, 1261], "ζ = 1/3*": [136, 137, 141, 141, 144, 144, 178, 179, 189, 189, 210, 210, 226, 227, 273, 273, 277, 277, 948, 948, 1177, 1177, 1256, 1256], "ζ = 1/2": [117, 118, 128, 132, 144, 147, 169, 171, 184, 187, 207, 208, 212, 212, 243, 246, 324, 326, 948, 949, 1159, 1159, 1272, 1275]}, "(0, 0, ζ)": {"ζ = 0": [0, 0, 0, 22, 22, 50, 129, 129, 132, 132, 207, 214, 220, 220, 220, 220, 354, 355, 957, 957, 1159, 1159, 1160, 1160], "ζ = 1/8*": [4, 4, 10, 22, 22, 49, 129, 129, 132, 132, 208, 214, 220, 220, 220, 220, 354, 355, 957, 957, 1159, 1159, 1160, 1160], "ζ = 1/4*": [9, 9, 19, 21, 21, 46, 129, 129, 132, 132, 208, 213, 220, 220, 220, 220, 354, 355, 957, 957, 1159, 1159, 1160, 1160], "ζ = 3/8*": [12, 12, 19, 19, 27, 41, 130, 130, 131, 131, 210, 212, 220, 220, 220, 220, 354, 355, 957, 957, 1160, 1160, 1160, 1160], "ζ = 1/2": [16, 16, 16, 16, 35, 35, 131, 131, 131, 131, 211, 211, 220, 220, 220, 220, 355, 355, 957, 957, 1160, 1160, 1160, 1160]}}, "density_of_states": {"bin_width_cm-1": 100, "percent_of_modes": [7, 37, 24, 7, 0, 0, 0, 0, 0, 8, 0, 8, 8]}, "mean_frequency_cm-1": 420, "mean_frequency_by_element_cm-1": {"Sc": 235, "H": 1119, "Br": 134, "Cl": 193}, "debye_temperature_of_the_mean_frequency_K": 806, "widest_gap_cm-1": 593, "branch_groups": [{"branches": 18, "range_cm-1": [0, 355], "kinetic_energy_percent": {"Br": 33, "Cl": 33, "Sc": 33}}, {"branches": 2, "range_cm-1": [948, 957], "kinetic_energy_percent": {"H": 99}}, {"branches": 4, "range_cm-1": [1159, 1275], "kinetic_energy_percent": {"H": 99}}], "zero_point_energy_meV_per_atom": 78.2, "vibrational_free_energy_meV_per_atom": {"50 K": 78, "100 K": 76, "200 K": 63, "298 K": 43, "600 K": -54, "1000 K": -235}, "vibrational_entropy_J_per_K_mol_atoms": {"50 K": 1.8, "100 K": 6.9, "200 K": 16.4, "298 K": 23.3, "600 K": 37.4, "1000 K": 49.0}, "isochoric_heat_capacity_J_per_K_mol_atoms": {"50 K": 4.1, "100 K": 10.8, "200 K": 16.1, "298 K": 18.2, "600 K": 21.9, "1000 K": 23.6}, "isochoric_specific_heat_at_298_K_J_per_g_K": 0.452, "mean_on_site_force_constant_N_per_m": {"Sc": 167, "H": 76, "Br": 96, "Cl": 87}, "rms_displacement_along_one_axis_at_298_K_Å": {"Sc": 0.089, "H": 0.144, "Br": 0.097, "Cl": 0.102}, "rms_displacement_along_one_axis_at_0_K_Å": {"Sc": 0.044, "H": 0.126, "Br": 0.043, "Cl": 0.053}, "rms_displacement_by_axis_at_298_K_Å": {"Sc": {"c": 0.106, "perpendicular to c": 0.079}, "H": {"c": 0.163, "perpendicular to c": 0.133}, "Br": {"c": 0.105, "perpendicular to c": 0.093}, "Cl": {"c": 0.105, "perpendicular to c": 0.1}}}, "structure": {"cell": {"a": 3.528, "c": 13.355}, "sites": [["Sc", "2a", 0, 0, 0], ["H", "2b", "1/3", "2/3", 0.0021], ["Br", "2b", "1/3", "2/3", 0.6391], ["Cl", "2b", "1/3", "2/3", 0.3748]], "relaxed_in": "r²SCAN+rVV10", "starting_structure": "a calculated one from the Open Quantum Materials Database"}, "ground_state": {"method": "r²SCAN+rVV10", "program": "dft", "energy_above_hull_meV_per_atom": 4, "magnetic_order": "none"}, "notes_on_the_results": {"notes": ["The zone's boundary is listed only where a wave doubles the cell. The softest mode there has 50% of its kinetic energy on Br, 28% on Sc and 22% on Cl, and moves the atoms mostly perpendicular to c."]}, "run_times": {"this_property": ["r²SCAN+rVV10 single point, 9 runs (8 atoms, 128 k-points): 15 to 26 s each on 4 vCPUs (Intel Xeon), summing to 3.4 min.", "r²SCAN+rVV10 single point, 48 runs: from 5 s (16 atoms, 64 k-points) to 36 s (32 atoms, 32 k-points) on 16 vCPUs, summing to 16 min.", "r²SCAN DFPT permittivity and Born charges with their ground state (8 atoms, 98 k-points, further k-points of its own for the field's response): 34 s on 4 vCPUs (Intel Xeon).", "phonopy, phonon spectrum and thermal properties from given force constants (8 atoms): 2 s on 4 vCPUs (AMD EPYC).", "phonopy, phonon density of states from given force constants (8 atoms): 2 s on 4 vCPUs (AMD EPYC).", "phonopy, phonon dispersion from given force constants (8 atoms): 2 s on 4 vCPUs (AMD EPYC).", "Together these used 4.6 vCPU-hours."]}}